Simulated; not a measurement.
{"formula": "AlSb2Se2Cl4", "space_group": "P-1", "property": "refractive index and optical absorption", "method": {"name": "r²SCAN+rVV10 by independent particles, moved to HSE06's gap, without excitons, local fields, phonons or spin–orbit coupling", "program": "dft", "known_error": "In our tests on 54 crystals with direct gaps over 1.2 eV, it missed the refractive index measured below the gap by 3% on average, while Abbe numbers were about a quarter too high, and absorption near the edge was often only half the measured."}, "notes": ["Local fields would lower the index and the absorption most for light polarised perpendicular to its chains. If p, d or f levels of Sb form a band edge, spin–orbit coupling mixes them, which can brighten a weak or forbidden transition, though not one that parity forbids, and can shrink the spread between polarisations.", "The onsets share the error of HSE06's gap. In our tests on 150 semiconductors to which it gave 1 to 4 eV, HSE06 missed the measured gap by 0.3 eV on average, and was up to about 1 eV too narrow in ionic ones.", "Coordinates of k are in the reciprocal axes of the conventional cell.", "The remaining notes are on the crystal's structure and ground state.", "The gap in r²SCAN+rVV10 is typically 20 to 30% too narrow, by our tests."], "caution": "Some of these results are doubtful; see the notes after them.", "structure": {"cell": {"a": 9.108, "b": 11.259, "c": 11.51, "alpha": 68.23, "beta": 78.08, "gamma": 73.24}, "sites": [["Al", "2i", 0.1018, 0.1811, 0.4766], ["Al", "2i", 0.1848, 0.6806, 0.9515], ["Sb", "2i", 0.2895, 0.5609, 0.493], ["Sb", "2i", 0.34, 0.9839, 0.932], ["Sb", "2i", 0.4285, 0.1457, 0.6733], ["Sb", "2i", 0.4315, 0.3723, 0.8394], ["Se", "2i", 0.2288, 0.3482, 0.7214], ["Se", "2i", 0.3518, 0.7844, 0.262], ["Se", "2i", 0.3716, 0.1476, 0.0394], ["Se", "2i", 0.4894, 0.6006, 0.6008], ["Cl", "2i", 0.0095, 0.8376, 0.991], ["Cl", "2i", 0.1151, 0.8262, 0.5619], ["Cl", "2i", 0.1059, 0.3852, 0.4251], ["Cl", "2i", 0.1078, 0.0934, 0.6777], ["Cl", "2i", 0.1044, 0.5806, 0.86], ["Cl", "2i", 0.2736, 0.5416, 0.1223], ["Cl", "2i", 0.3007, 0.0961, 0.3739], ["Cl", "2i", 0.3746, 0.7599, 0.8294]], "relaxed_in": "r²SCAN+rVV10", "starting_structure": "a calculated one from the Materials Project"}, "values": {"refractive_index_at_long_wavelengths": 2.45, "electronic_permittivity": 6.0, "refractive_index_at_589_nm": 2.81, "refractive_index_at_589_nm_by_polarisation": {"at 36° from a": 2.41, "at 36° from c": 2.43, "at 56° from b": 3.46}, "birefringence_at_long_wavelengths": 0.506, "birefringence_at_589_nm": 1.054, "abbe_number": null, "onset_of_direct_absorption_at_1_per_μm_eV": 1.85, "onset_above_band_gap_eV": 0.13, "onset_of_direct_absorption_at_10_per_μm_eV": 2.63, "direct_absorption_at_589_nm_per_μm": 1.1, "efficiency_of_an_ideal_solar_cell_0.5_μm_thick_by_direct_absorption_percent": 21.1}, "ground_state": {"method": "r²SCAN+rVV10", "program": "dft", "energy_above_hull_meV_per_atom": 0, "magnetic_order": "none"}, "notes_on_the_results": {"notes": ["Every transition is moved up by 0.40 eV, which makes the least direct gap 1.83 eV, as in HSE06. The band gap in HSE06 is 1.72 eV, and without phonons nothing is absorbed between the two.", "The transition across r²SCAN+rVV10's least direct gap, at a point near k = (0.07, −0.33, 0.29), is weak: its Kane energy 2|p|²/m is 0.15 eV, as a mean over polarisations. The first transition at that point whose mean Kane energy is 1 eV or more lies 0.84 eV higher.", "Some polarisation reaches 1 per μm at 1.83 eV, and at 2.93 eV all of them do, a spread of 1.10 eV. The first polarisation lies at 53° from c and the last at 15° from a, 89° apart. In between, the strongest absorption falls back to 1.7 per μm, at 2.05 eV.", "Up to 9 eV, the mean ε₂, smoothed by 0.1 eV, has peaks of 6.3 at 3.1 eV and 8.1 at 5.8 eV.", "Light of 589 nm lies above the direct gap, so the index there is the real part of a complex one, which we haven't tested and which can change fast with the wavelength. The mean index rises by 0.4174 from 656 to 486 nm, for an Abbe number of 4.3, which doesn't count, since the crystal absorbs at or near those wavelengths.", "Sunlight (AM1.5G) offers 22.0 mA/cm² above the band gap of 1.72 eV, of which a film 500 nm thick on a mirror, with no reflection at its front, absorbs 16.3 by direct transitions. With only the radiative loss of a perfect absorber with that gap, a film's efficiency would be 21.1%.", "Spin–orbit coupling, which is left out, narrows the least direct gap by 0.13 eV, and may move the onsets by as much."]}, "run_times": {"this_property": ["HSE06 single point with band energies (36 atoms, 4 k-points, bands at 8 k-points): 56 s on 32 vCPUs (Intel Xeon).", "r²SCAN+rVV10 single point with independent-particle optics (36 atoms, 3×3×3 k-mesh, 369 bands, k·p interpolation between the k-points): 2.6 min on 16 vCPUs (Intel Xeon).", "r²SCAN+rVV10 single point with independent-particle optics (36 atoms, 3×3×3 k-mesh, 1 k-point for the optics, 56 empty bands): 1.7 min on 16 vCPUs (Intel Xeon).", "Together these used 98 vCPU-minutes."]}}